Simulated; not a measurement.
{"formula": "Co2ZnSi", "space_group": "P4/mmm", "property": "magnetic moments under pressure", "method": {"name": "r²SCAN, from cells of slightly less and more volume with the shape and atoms relaxed, at 0 K", "program": "dft", "known_error": "In our tests of r²SCAN on three strongly magnetic metals, the net moment's fall with pressure was within 12% of the measured one in two of them, but three times too small in YFe₂, and in 29 crystals whose d ln m/d ln V was 1 or more, another meta-GGA found no magnetic order in half, and typically differed by a factor of two in the rest."}, "notes": ["The remaining notes are on the crystal's structure and ground state.", "r²SCAN can give a metal moments that are too large, or that the real one lacks, and can choose the wrong order."], "caution": "The crystal's structure or ground state is in some doubt; see the notes after the results.", "structure": {"cell": {"a": 2.714, "c": 5.918}, "sites": [["Co", "2g", 0, 0, 0.2761], ["Zn", "1c", 0.5, 0.5, 0], ["Si", "1d", 0.5, 0.5, 0.5]], "relaxed_in": "r²SCAN", "starting_structure": "a calculated one from the Alexandria database"}, "values": {"log_moment_slope_with_log_volume": 3.32, "hydrostatic_bulk_modulus_GPa": 192}, "ground_state": {"method": "r²SCAN", "program": "dft", "energy_above_hull_meV_per_atom": 0, "magnetic_order": "antiferromagnetic"}, "notes_on_the_results": {"notes": ["With 2% less and more volume (steps of 0.02 in ln V), and the shape and atoms relaxed, in the same magnetic order, the pressure changes by +4.06 and −3.64 GPa, which is a bulk modulus of 192 GPa. Each 1% of volume changes a by 0.24% and c by 0.51%.", "The integral of the spin density's size, which is 0.34 μB per atom, changes by −6.55% when squeezed and by +6.73% when stretched, so d ln m/d ln V is 3.32.", "The remaining notes are on the crystal's structure and ground state.", "Learned potentials relaxed some other structures of this formula and put them higher, and DFT didn't calculate them, so one may still be lower."]}, "run_times": {"this_property": ["r²SCAN relaxation in a fixed cell, 7 runs (8 atoms, 972 k-points, spin-polarised): from 7 s (1 step) to 14 s (3 steps) on 16 vCPUs, summing to 70 s."]}}